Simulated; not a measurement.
{"material": "amorphous Hf₃₉La₂₆Al₂₄Ta₁₁ oxide", "nominal_atomic_percent": {"Al": 8.56, "Hf": 13.9, "La": 9.27, "O": 64.35, "Ta": 3.92}, "how_its_cells_were_made": "The learned potential PET-MAD-S 1.6 cooled 6 melts of about 101 atoms (starting temperature 4200 to 4500 K) at 93 to 98 K/ps, with its pressure corrected to DFT's, to 45% of their starting temperature, and then to 300 K in a few ps. VASP, in r²SCAN+rVV10 without spin, then relaxed each glass's atoms and volume at 0 K. Springs kept the hot anions from pairing. So fast a quench leaves more disorder than a real glass has, and the composition may really crystallise or unmix.", "cell": "Number 6 of 6. One cell's values scatter about the glass's.", "atoms_in_the_cell": {"Al": 9, "Hf": 14, "La": 9, "O": 65, "Ta": 4}, "structure": {"method": "A learned potential's quench, last relaxed in r²SCAN+rVV10 by our DFT code.", "cubic_cell_side_angstrom": 10.933, "positions_angstrom": {"Al": [[2.23, 0.8, 0.8], [3.66, 0.65, 5.08], [4.89, 1.98, 10.34], [8.68, 9.41, 5.77], [0.96, 0.01, 3.65], [0.35, 2.96, 10.24], [9.77, 9.5, 2.71], [10.84, 1.95, 2.26], [4.82, 2.31, 2.25]], "Hf": [[9.04, 5.56, 9.32], [3.11, 5.67, 6.48], [5.36, 8.16, 5.73], [8.9, 6.28, 5.32], [9.68, 8.7, 10.51], [1.83, 8.61, 1.01], [1.6, 8.41, 4.95], [10.21, 0.68, 8.09], [5.93, 4.85, 8.16], [7.77, 2.33, 10.0], [6.52, 8.25, 8.69], [7.0, 10.38, 0.22], [4.43, 7.09, 10.74], [1.61, 5.8, 10.06]], "La": [[7.21, 7.6, 2.56], [2.55, 9.91, 8.52], [5.91, 0.49, 7.28], [0.32, 3.67, 4.96], [5.81, 4.6, 4.61], [9.91, 5.27, 1.78], [7.9, 1.13, 3.14], [2.76, 5.67, 2.52], [4.24, 9.85, 2.89]], "O": [[8.39, 9.52, 3.99], [6.32, 3.59, 6.61], [3.48, 5.0, 4.67], [5.82, 8.68, 10.59], [4.9, 10.27, 5.29], [3.79, 1.62, 0.86], [6.43, 2.88, 3.09], [1.89, 3.81, 6.56], [2.11, 7.97, 3.11], [8.67, 4.24, 5.29], [6.14, 0.74, 9.82], [1.78, 6.21, 8.04], [0.89, 2.01, 0.75], [1.79, 3.53, 9.41], [7.46, 5.2, 2.71], [3.8, 8.14, 1.37], [9.57, 10.64, 6.56], [1.06, 6.63, 0.89], [9.44, 6.84, 3.52], [5.16, 6.14, 6.5], [3.94, 4.27, 7.84], [10.67, 10.06, 9.34], [10.08, 2.41, 6.68], [7.1, 6.84, 5.05], [0.08, 9.43, 4.06], [1.97, 10.62, 2.17], [5.87, 6.08, 0.88], [0.86, 4.55, 2.9], [3.29, 5.4, 0.03], [8.02, 9.38, 9.52], [8.08, 3.95, 8.41], [9.91, 5.61, 7.29], [8.01, 1.41, 8.12], [3.78, 1.5, 9.04], [5.79, 3.36, 9.51], [3.34, 7.79, 5.89], [7.1, 9.09, 6.67], [7.5, 1.52, 5.53], [2.51, 7.81, 10.04], [8.44, 9.26, 1.32], [2.29, 10.33, 10.7], [0.97, 6.5, 5.59], [6.06, 2.46, 0.78], [4.13, 1.38, 3.57], [2.29, 10.48, 4.82], [7.52, 6.48, 8.36], [10.6, 7.21, 9.24], [8.0, 4.21, 0.09], [5.24, 7.94, 3.77], [8.83, 6.82, 0.02], [1.04, 8.81, 7.01], [0.95, 1.78, 3.72], [10.72, 4.66, 10.4], [9.5, 2.98, 2.53], [8.27, 0.98, 0.46], [10.8, 8.95, 1.27], [4.61, 4.13, 2.16], [9.57, 7.93, 6.28], [5.16, 6.65, 8.97], [10.21, 0.32, 2.6], [4.91, 9.26, 7.91], [3.74, 1.59, 6.5], [9.91, 2.16, 9.6], [1.31, 1.18, 7.93], [6.17, 10.66, 2.0]], "Ta": [[8.25, 2.85, 6.64], [0.19, 7.14, 7.36], [6.48, 4.35, 1.37], [2.67, 2.64, 7.87]]}}, "density": {"method": "The volume that VASP's r²SCAN+rVV10 gave after the learned potential's quench.", "known_error": "It was 4% from the measured density (root mean square) in 45 oxide glasses and dense films.", "g_per_cm3": 7.31}, "thermal_conductivity": {"method": "Calculated by the harmonic theory of Allen and Feldman, in r²SCAN+rVV10 without spin, by our plane-wave PAW DFT code. That relaxed the cell's atoms again at its volume, to 0.003 eV/Å, and found its force constants by perturbation theory, at 500 eV and Γ. They were interpolated to 4×4×4 wavevectors, with the long-ranged forces of the Born charges. A mode's diffusivity sums its couplings to the others by the heat flux, and we gave that sum's delta function a Gaussian's standard deviation of 1.1 meV, which is four spacings of the lower half of the modes. The modes have Bose–Einstein statistics, and the structure is frozen at every temperature. Anharmonicity, the long free paths of sound waves, any electrons' heat and a film's interfaces are left out.", "known_error": "It usually reads low, and it failed its check on films. For about 55 bulk oxide glasses at room temperature, it gave a median 0.8 of the measured value, and 0.65 to 1.1 for eight in ten. About a quarter of those were measured as diffusivities, which we multiplied by our own heat capacities. For 19 oxide and nitride films the median was 0.8 too, but that range was 0.5 to 1.6, and it predicted the changes between one laboratory's films no better than assuming none. In–Zn and In–Ga–Zn oxides read 0.45 to 0.75, and no oxide of Hf or Zr could be checked. Other temperatures are nearly unchecked, and the cold values can be much lower still, as Si₃N₄'s was at 100 K.", "at_300_k_w_per_m_k": 0.821, "along_x_y_and_z_at_300_k_w_per_m_k": [0.83, 0.761, 0.871], "by_temperature_w_per_m_k": {"100 K": 0.396, "150 K": 0.554, "200 K": 0.673, "250 K": 0.759, "300 K": 0.821, "400 K": 0.898, "500 K": 0.941, "600 K": 0.967}}, "dielectric_response": {"method": "Perturbation theory in r²SCAN+rVV10 by our DFT code, on a shifted 2×2×2 mesh, with the ions' part from the harmonic modes at Γ. One soft mode can dominate that part in a cell.", "known_error": "These weren't themselves checked against measurements. In 356 oxide cells both constants were a median 2% above those of a method in VASP, whose static constant erred by about 25% against measured oxides. That one was 1.6 to 1.8 times too high for five of nine films with much La or Zr, and only 0.4 to 0.6 of the four highest measured constants, those of Nb₂O₅, SrTa₂O₆, LaLuO₃ and a bismuth borate.", "electronic_dielectric_constant": 4.06, "static_dielectric_constant": 19.3, "mean_born_charges_e": {"Al": 2.96, "Hf": 4.83, "La": 4.22, "O": -2.4, "Ta": 5.9}}, "run_times": ["r²SCAN+rVV10 relaxation, perturbation theory with a field and Allen–Feldman sums in our DFT code (101 atoms): 615 s on 16 vCPUs (AMD EPYC)."]}